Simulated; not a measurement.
{"formula": "Ca6Se5S", "space_group": "C2/m", "property": "relaxed structure and formation energy", "method": {"name": "r²SCAN+rVV10", "program": "dft", "known_error": "On compounds with a large volume per atom in our tests, it missed measured formation enthalpies by 0.06 eV per atom and volumes by 1.7% on average. Its competing phases and elements may have used any of our builds. Put on one zero, their energies agreed within 0.13 meV per atom in nine of ten, but about one magnetic run in fifty ended in another state."}, "notes": ["A learned potential took the relaxation's first steps, and DFT finished it. No distortion of lower symmetry was looked for, except any that an order of spins or orbitals brings, so the crystal may be unstable against one.", "The hull is built from a list of measured and predicted phases of these elements, in the same method. Most of those were relaxed by a learned potential and then loosely by DFT, which in a few left the potential's cell as it was.", "A label such as Ca1 counts that element's sites, in the structure's order.", "The formation energy is relative to fcc Ca, trigonal Se and orthorhombic S₈.", "Our list of phases has no other structure of this formula, so none was compared.", "The gap in r²SCAN+rVV10 is typically 20 to 30% too narrow, by our tests."], "values": {"formation_energy_eV_per_atom": -2.357, "energy_above_hull_meV_per_atom": 5, "cohesive_energy_eV_per_atom": 4.85, "band_gap_eV": 2.47, "gap_is_direct": false, "least_direct_gap_eV": 3.16, "density_g_per_cm3": 3.65, "volume_Å3_per_atom": 25.28, "magnetic_order": "none", "dimensions_of_bonding": 3, "is_polar": false, "nearest_neighbours_Å": {"Ca–S": 2.89, "Ca–Se": 2.93}, "neighbours": {"Ca1": "1 S at 2.89 Å and 5 Se (4 at 2.94 and 1 at 2.98 Å) [CaSSe₅ octahedron]", "Ca2": "1 S at 2.89 Å and 5 Se (2 at 2.93, 2 at 2.94 and 1 at 2.97 Å) [CaSSe₅ octahedron]", "Se1": "6 Ca (4 at 2.93 and 2 at 2.98 Å)", "Se2": "6 Ca (2 at 2.93, 2 at 2.94 and 2 at 2.97 Å)", "Se3": "6 Ca at 2.94 Å", "S": "6 Ca at 2.89 Å"}, "lowest_mixture_of_other_formulas": [{"formula": "CaSe", "space_group": "Fm-3m", "share_of_atoms": 0.833, "formation_energy_eV_per_atom": -2.337, "structure_is_from": "the Materials Project"}, {"formula": "CaS", "space_group": "Fm-3m", "share_of_atoms": 0.167, "formation_energy_eV_per_atom": -2.485, "structure_is_from": "the Materials Project"}], "energy_above_that_mixture_meV_per_atom": 5}, "structure": {"cell": {"a": 7.19, "b": 12.452, "c": 7.188, "beta": 109.48}, "sites": [["Ca", "4i", 0.2551, 0, 0.7468], ["Ca", "8j", 0.246, 0.3364, 0.7471], ["Se", "2a", 0, 0, 0], ["Se", "4g", 0, 0.3324, 0], ["Se", "4h", 0, 0.1667, 0.5], ["S", "2d", 0, 0.5, 0.5]], "relaxed_in": "r²SCAN+rVV10", "before_relaxation": {"source": "a calculated one from the Alexandria database", "space_group": "C2/m", "cell": {"a": 7.254, "b": 12.567, "c": 7.252, "beta": 109.45}, "sites": [["Ca", "4i", 0.2553, 0, 0.7465], ["Ca", "8j", 0.2457, 0.3365, 0.747], ["Se", "2a", 0, 0, 0], ["Se", "4g", 0, 0.3324, 0], ["Se", "4h", 0, 0.1666, 0.5], ["S", "2d", 0, 0.5, 0.5]]}}, "notes_on_the_results": {"notes": ["Through its 5 Se and 1 S, each Ca shares edges with 12 Ca, and corners with 6 Ca (Ca–S/Se–Ca 178 to 180°).", "The relaxed crystal is itself among the listed phases, one from Alexandria.", "No moments survive from a start with parallel spins.", "The band gap is indirect, from Γ to the zone-boundary point k = (0.5, 0.5, −0.5). The least direct gap lies at a point near k = (0, 0.85, 0). Here k is in the reciprocal axes of the conventional cell."]}, "run_times": {"relaxation_and_ground_state": ["The learned potential PET-MAD, first guess at the structure, which DFT may not use (12 atoms): 8 s on 4 vCPUs (AMD EPYC).", "r²SCAN+rVV10 single point (12 atoms, 36 k-points, spin-polarised): 33 s on 4 vCPUs (AMD EPYC).", "r²SCAN+rVV10 single point (12 atoms, 135 k-points): 11 s on 16 vCPUs (AMD EPYC).", "r²SCAN+rVV10 relaxation (12 atoms, 36 k-points, 5 steps): 9 s on 16 vCPUs (AMD EPYC).", "r²SCAN+rVV10 single point with band energies, 2 runs (12 atoms, 36 k-points): 9 s (bands at 84 k-points) and 9 s (bands at 34 k-points) on 16 vCPUs (AMD EPYC).", "r²SCAN+rVV10 single point with band energies (12 atoms, 36 k-points, bands at 23 k-points): 22 s on 4 vCPUs (AMD EPYC).", "Together these used 14 vCPU-minutes."]}}